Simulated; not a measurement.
{"material": "amorphous Y₀.₉Ca₀.₁O₁.₄₅ on GaN", "family": "amorphous insulators on GaN and silicon carbide", "design": {"channel": "GaN", "host": "Y", "guest": "Ca", "share": 0.1, "nitrogen": 0}, "what": "one cell of amorphous Y₀.₉Ca₀.₁O₁.₄₅", "formula": "Ca4Y36O58", "method": "Quenched from the melt with the learned potential PET-MAD, which also gave the vibrations, and relaxed with its cell in r²SCAN (our DFT code). The gap with vibrations is from one snapshot, so its difference from the gap at rest is noisy. A gap is at Γ. It passes over one filled level for every 20 anions, and up to as many empty ones that are spread over fewer than ten atoms. The optical permittivity is from r²SCAN in VASP.", "check_against_measurements": {"summary": "Barriers for holes were compared with 18 photoemission values from three groups, mostly of simple oxides on GaN. A change of insulator within one group's values was 0.63 eV off, against 1.03 eV for predicting no change, but among the metal oxides alone it was hardly better than predicting no change. Barriers for electrons failed the same check (1.6 eV off, no better than no change), and oxynitrides, the interface's own dipole and the other properties are unchecked.", "properties": {"barrier for holes": {"bar": "missed, with an error in a change of 0.63 eV, where 0.5 was allowed and predicting no change gives 1.03", "least_change_taken_as_resolved": "0.65 eV"}}, "failed": {"barrier for electrons": "an error in a change of 1.63 eV, against a bar of 0.50 and 1.60 for predicting no change"}}, "known_limit": "Against 12 measured cases on GaN and SiC, ten of this method's conduction edges were within about 0.8 eV, as often high as low. MgO's was about 3 eV too low, and that of an oxide of Al and Ti 1.5 eV too high. So a change in the barrier for electrons between insulators was no better than predicting none.", "caveats": ["By our own rule, a cell is partly crystallised if its cations' strongest Bragg peak is over half a perfect crystal's. Glassy ones have 0.15 to 0.4 of it, and some lie between.", "The hybrid's gaps of these glasses can miss those of real films by about 2 eV either way. Silica's is 9.9 eV against a measured 8.9 (Afanas'ev and Stesmans, 2000), and MgO's barriers on GaN are 2.3 eV for holes and 0.1 for electrons, against a measured 1.2 and 2.8 (Supardan and colleagues, 2019)."], "quench_ps": 13.8, "partly_crystallised": false, "density_g_cm3": 4.412, "optical_permittivity_zz": 3.541, "gap_ev": {"r2scan": 3.574, "hse06": 4.533, "dielectric_dependent_pbe0": 5.543, "dielectric_dependent_pbe0_with_vibrations": 5.261}, "cations": {"Ca": {"anions_around": 5.25, "median_bond_angstrom": 2.389}, "Y": {"anions_around": 5.778, "median_bond_angstrom": 2.267}}, "largest_force_left_ev_angstrom": 0.032, "structure_from_learned_potential": {"lattice_angstrom": [[11.735, 0.0, 0.0], [0.0, 11.735, 0.0], [0.0, 0.0, 11.735]], "sites_fractional": [["O", 0.4403, 0.9956, 0.77], ["Y", 0.1305, 0.9892, 0.6789], ["O", 0.6153, 0.4474, 0.8317], ["O", 0.3563, 0.5077, 0.8367], ["Y", 0.879, 0.5319, 0.5728], ["Y", 0.8406, 0.0862, 0.6483], ["O", 0.6206, 0.961, 0.926], ["Y", 0.3656, 0.8188, 0.6941], ["O", 0.1587, 0.4217, 0.6887], ["O", 0.6636, 0.1472, 0.6781], ["Y", 0.7757, 0.5066, 0.8796], ["O", 0.5679, 0.1819, 0.2717], ["Y", 0.6629, 0.6029, 0.1475], ["O", 0.5471, 0.4999, 0.6113], ["O", 0.4885, 0.5263, 0.0523], ["Y", 0.9155, 0.8377, 0.1916], ["Y", 0.6664, 0.0733, 0.0641], ["Y", 0.6157, 0.4968, 0.4369], ["O", 0.3515, 0.8406, 0.3388], ["Y", 0.9678, 0.9782, 0.43], ["O", 0.8017, 0.4717, 0.4172], ["O", 0.8114, 0.4232, 0.7116], ["Y", 0.4042, 0.5048, 0.2263], ["Ca", 0.5796, 0.645, 0.7282], ["O", 0.4976, 0.9936, 0.1221], ["O", 0.8067, 0.9558, 0.7927], ["O", 0.7491, 0.4504, 0.0599], ["O", 0.096, 0.0041, 0.8765], ["O", 0.7968, 0.181, 0.9791], ["Y", 0.3008, 0.0032, 0.4221], ["Y", 0.6471, 0.3214, 0.1703], ["O", 0.5297, 0.7912, 0.6006], ["Y", 0.3611, 0.4464, 0.6443], ["O", 0.9893, 0.6271, 0.6906], ["O", 0.7387, 0.6852, 0.8336], ["O", 0.9423, 0.7932, 0.9033], ["O", 0.0591, 0.2718, 0.3514], ["O", 0.0634, 0.7616, 0.1151], ["O", 0.5911, 0.4674, 0.2567], ["Y", 0.6989, 0.8055, 0.4635], ["Y", 0.1261, 0.8271, 0.9313], ["Y", 0.3558, 0.6457, 0.9753], ["Ca", 0.1152, 0.1434, 0.2268], ["O", 0.289, 0.8422, 0.0349], ["O", 0.4139, 0.4871, 0.4148], ["O", 0.8185, 0.2674, 0.2171], ["Y", 0.6202, 0.9685, 0.7297], ["O", 0.4437, 0.7648, 0.8564], ["Y", 0.8998, 0.3064, 0.0552], ["Y", 0.175, 0.1644, 0.9039], ["O", 0.8438, 0.1248, 0.4575], ["O", 0.7706, 0.6817, 0.5902], ["O", 0.8234, 0.9558, 0.0737], ["O", 0.9671, 0.3442, 0.5616], ["O", 0.1666, 0.6416, 0.9236], ["O", 0.296, 0.1307, 0.2914], ["O", 0.2942, 0.9606, 0.5991], ["Y", 0.9142, 0.0472, 0.9219], ["Y", 0.1343, 0.2614, 0.5243], ["O", 0.2056, 0.1618, 0.7187], ["O", 0.6074, 0.3058, 0.4788], ["O", 0.9527, 0.4377, 0.9207], ["Ca", 0.9913, 0.6201, 0.0107], ["O", 0.3775, 0.3314, 0.2072], ["O", 0.2985, 0.6427, 0.1682], ["Y", 0.4096, 0.1588, 0.1442], ["O", 0.0726, 0.9495, 0.2713], ["Y", 0.4299, 0.2773, 0.3894], ["Y", 0.1674, 0.6082, 0.7415], ["O", 0.6337, 0.9394, 0.3393], ["Y", 0.8821, 0.3005, 0.3902], ["O", 0.454, 0.1019, 0.4858], ["O", 0.593, 0.7623, 0.0864], ["O", 0.4541, 0.2988, 0.7406], ["Y", 0.3837, 0.1419, 0.6614], ["O", 0.8236, 0.6939, 0.1019], ["Y", 0.5206, 0.8469, 0.2378], ["O", 0.9635, 0.93, 0.6125], ["Y", 0.639, 0.0976, 0.4365], ["O", 0.1799, 0.8131, 0.7514], ["O", 0.5853, 0.6876, 0.3449], ["O", 0.7145, 0.9577, 0.5665], ["O", 0.3159, 0.6406, 0.6246], ["O", 0.0457, 0.1879, 0.0403], ["Y", 0.8839, 0.7818, 0.7206], ["Y", 0.2194, 0.8035, 0.2001], ["Y", 0.4311, 0.94, 0.9522], ["Y", 0.9891, 0.354, 0.7492], ["O", 0.5512, 0.2358, 0.0323], ["Ca", 0.4154, 0.6841, 0.4637], ["O", 0.8662, 0.8331, 0.3687], ["O", 0.3164, 0.2904, 0.5362], ["O", 0.1233, 0.0727, 0.4957], ["Y", 0.7409, 0.8131, 0.9688], ["Y", 0.6315, 0.3352, 0.6746], ["O", 0.322, 0.1084, 0.9866], ["Y", 0.4753, 0.3848, 0.9186], ["O", 0.9583, 0.1711, 0.7719]]}, "structure_after_r2scan": {"lattice_angstrom": [[11.883, -0.055, -0.01], [-0.055, 11.516, 0.056], [-0.01, 0.056, 11.796]], "sites_fractional": [["O", 0.4397, 0.9932, 0.7695], ["Y", 0.1271, 0.9892, 0.6784], ["O", 0.6134, 0.4458, 0.8328], ["O", 0.361, 0.509, 0.8352], ["Y", 0.8758, 0.5311, 0.5702], ["Y", 0.8342, 0.0838, 0.6482], ["O", 0.6197, 0.9569, 0.9207], ["Y", 0.3604, 0.8185, 0.6987], ["O", 0.1613, 0.4163, 0.6931], ["O", 0.6571, 0.1427, 0.6728], ["Y", 0.775, 0.5034, 0.875], ["O", 0.563, 0.1882, 0.2768], ["Y", 0.6705, 0.6048, 0.1497], ["O", 0.5433, 0.5052, 0.6119], ["O", 0.4854, 0.5246, 0.0499], ["Y", 0.9208, 0.8448, 0.1881], ["Y", 0.6675, 0.0728, 0.0521], ["Y", 0.6134, 0.4956, 0.4376], ["O", 0.3532, 0.8377, 0.3399], ["Y", 0.9695, 0.9857, 0.4286], ["O", 0.7977, 0.4697, 0.4163], ["O", 0.8057, 0.4174, 0.7073], ["Y", 0.4079, 0.5073, 0.2249], ["Ca", 0.5608, 0.6372, 0.7492], ["O", 0.5015, 0.9947, 0.1187], ["O", 0.8054, 0.9518, 0.7924], ["O", 0.7518, 0.4528, 0.0586], ["O", 0.0964, 0.0051, 0.8764], ["O", 0.7994, 0.1851, 0.9724], ["Y", 0.2986, 0.0001, 0.4234], ["Y", 0.6538, 0.3203, 0.1735], ["O", 0.5273, 0.7932, 0.6189], ["Y", 0.3591, 0.4442, 0.6477], ["O", 0.9854, 0.6116, 0.7003], ["O", 0.7338, 0.6843, 0.8313], ["O", 0.9432, 0.7888, 0.904], ["O", 0.0616, 0.2687, 0.3534], ["O", 0.0664, 0.7626, 0.1151], ["O", 0.5928, 0.4673, 0.2559], ["Y", 0.7095, 0.8074, 0.4566], ["Y", 0.1253, 0.8254, 0.932], ["Y", 0.35, 0.6421, 0.9773], ["Ca", 0.1217, 0.1479, 0.2232], ["O", 0.2867, 0.8459, 0.0339], ["O", 0.4177, 0.4877, 0.412], ["O", 0.8243, 0.2678, 0.2169], ["Y", 0.6154, 0.9536, 0.7242], ["O", 0.4367, 0.7638, 0.862], ["Y", 0.9021, 0.3074, 0.0537], ["Y", 0.1782, 0.1678, 0.9019], ["O", 0.8441, 0.1293, 0.4607], ["O", 0.7845, 0.6905, 0.5847], ["O", 0.8267, 0.9595, 0.0671], ["O", 0.9725, 0.3561, 0.5573], ["O", 0.1644, 0.6358, 0.9253], ["O", 0.2982, 0.124, 0.288], ["O", 0.2908, 0.9588, 0.6009], ["Y", 0.9175, 0.0506, 0.9169], ["Y", 0.1346, 0.2631, 0.5286], ["O", 0.2074, 0.1598, 0.7189], ["O", 0.5988, 0.3054, 0.4833], ["O", 0.9503, 0.4369, 0.9177], ["Ca", 0.9885, 0.6189, 0.0129], ["O", 0.3696, 0.3329, 0.2085], ["O", 0.2993, 0.6429, 0.1666], ["Y", 0.4136, 0.1601, 0.1456], ["O", 0.0729, 0.9544, 0.2704], ["Y", 0.426, 0.2779, 0.3891], ["Y", 0.1645, 0.6052, 0.7437], ["O", 0.6331, 0.9433, 0.3398], ["Y", 0.8881, 0.3022, 0.389], ["O", 0.4502, 0.0985, 0.4857], ["O", 0.6015, 0.765, 0.0918], ["O", 0.4521, 0.2971, 0.7424], ["Y", 0.3826, 0.1386, 0.6604], ["O", 0.8287, 0.6965, 0.1038], ["Y", 0.5225, 0.8486, 0.2398], ["O", 0.9606, 0.9302, 0.6104], ["Y", 0.6341, 0.1013, 0.4423], ["O", 0.1741, 0.81, 0.7517], ["O", 0.5885, 0.6896, 0.3506], ["O", 0.7126, 0.9563, 0.5643], ["O", 0.3123, 0.6394, 0.6254], ["O", 0.0471, 0.1906, 0.0349], ["Y", 0.8855, 0.779, 0.7206], ["Y", 0.2216, 0.8043, 0.1993], ["Y", 0.431, 0.9418, 0.9514], ["Y", 0.9867, 0.359, 0.7463], ["O", 0.557, 0.2372, 0.0356], ["Ca", 0.4228, 0.6842, 0.4723], ["O", 0.8692, 0.84, 0.3628], ["O", 0.3144, 0.2896, 0.5365], ["O", 0.1248, 0.0721, 0.4973], ["Y", 0.7457, 0.813, 0.9663], ["Y", 0.6263, 0.3336, 0.6751], ["O", 0.3267, 0.1189, 0.984], ["Y", 0.4752, 0.3804, 0.9205], ["O", 0.9593, 0.1707, 0.7639]]}, "run_times": ["r²SCAN and HSE06 on the channel's crystal in our DFT code (4 atoms): 11 s on 16 vCPUs (Intel Xeon).", "melt, quench and vibrations of the glass with PET-MAD, 6 runs (98 atoms): 1,443 to 2,080 s each on 4 vCPUs (AMD EPYC).", "r²SCAN relaxation of the glass in our DFT code, 6 runs (98 atoms): 178 to 761 s each on 16 vCPUs (Intel Xeon).", "levels of the glass in our DFT code, once with HSE06 and twice with dielectric-dependent PBE0, 6 runs (98 atoms): 370 to 592 s each on 16 vCPUs (Intel Xeon).", "melt and quench of the insulator on the channel with PET-MAD, 10 runs (280 atoms): 638 to 1,789 s each on 16 vCPUs (AMD EPYC, Intel Xeon).", "r²SCAN relaxation of the stack in our DFT code, 10 runs (370 atoms): 399 to 943 s each on 16 vCPUs (Intel Xeon)."]}